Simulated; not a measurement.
{"formula": "Na2CuNiF6", "space_group": "P2_1/c", "property": "relaxed structure and formation energy", "method": {"name": "r²SCAN+U (U = 3 eV on Cu and 2.4 eV on Ni)", "program": "dft", "known_error": "On oxides, oxysalts and halides of mono- and divalent Cu in our tests, each left out of the fit of its elements' energies, it missed measured formation enthalpies by 0.02 eV per atom on average. Its competing phases and elements may have used any of our builds. Put on one zero, their energies agreed within 0.13 meV per atom in nine of ten, but about one magnetic run in fifty ended in another state."}, "notes": ["A learned potential took the relaxation's first steps, and DFT finished it. No distortion of lower symmetry was looked for, except any that an order of spins or orbitals brings, so the crystal may be unstable against one.", "The hull is built from a list of measured and predicted phases of these elements, in the same method. Most of those were relaxed by a learned potential and then loosely by DFT, which in a few left the potential's cell as it was.", "The energies of the metals with a U, and of O₂, F₂ and Cl₂, each have a shift that is fitted to measured formation enthalpies.", "In our tests on fluorides of Cr and Co, the method favoured the metal's higher valence by about 0.2 eV per metal atom, which bears on the energy above the hull.", "A label such as F1 counts that element's sites, in the structure's order.", "The formation energy is relative to bcc Na, Cu's fitted energy, Ni's fitted energy and F₂'s fitted energy.", "Our list of phases has no other structure of this formula, so none was compared.", "In our tests on five chlorides and bromides, the gap in r²SCAN with a U was up to 1.5 eV too narrow. We have tested no fluoride, whose gap may be several eV too narrow.", "r²SCAN+U can choose the wrong magnetic order, or give one to a crystal that really has none.", "Where Cu is beyond divalent, the gap and the moments can be false: r²SCAN with a U gave both to LaCuO₃, whose films are paramagnetic metals (Wang et al., arXiv:2504.07369, 2025)."], "caution": "Some of these results are doubtful; see the notes after them.", "values": {"formation_energy_eV_per_atom": -2.472, "energy_above_hull_meV_per_atom": 7, "band_gap_eV": 2.6, "gap_is_direct": false, "least_direct_gap_eV": 2.7, "density_g_per_cm3": 4.1, "volume_Å3_per_atom": 11.44, "magnetic_order": "antiferromagnetic", "kind_of_order_is_decided_in_this_method": true, "net_moment_μB_per_formula_unit": 0.0, "dimensions_of_bonding": 3, "is_polar": false, "nearest_neighbours_Å": {"Cu–F": 1.92, "Ni–F": 1.97, "Na–F": 2.23}, "neighbours": {"Na": "8 F at 2.23 to 2.92 Å [1 more F at 3.13 Å]", "Cu": "6 F (2 at 1.92, 2 at 1.95 and 2 at 2.22 Å) [CuF₆ octahedron, uneven bonds, angles 85 to 95°]", "Ni": "6 F (2 at 1.97 and 4 at 2.02 Å) [NiF₆ octahedron]", "F1": "1 Cu at 1.92 Å, 1 Ni at 2.02 Å (Cu–F–Ni 146°) and 3 Na (1 at 2.31, 1 at 2.53 and 1 at 2.74 Å)", "F2": "1 Cu at 1.95 Å, 1 Ni at 2.02 Å (Cu–F–Ni 144°) and 3 Na (1 at 2.29, 1 at 2.46 and 1 at 2.92 Å)", "F3": "1 Ni at 1.97 Å, 1 Cu at 2.22 Å and 2 Na at 2.23 and 2.29 Å"}, "shortest_distances_of_other_pairs_Å": {"Na–Cu": 3.11, "Na–Ni": 3.16, "Na–Na": 3.63, "Cu–Ni": 3.78}, "lowest_mixture_of_other_formulas": [{"formula": "NaCuF3", "space_group": "P-1", "share_of_atoms": 0.5, "formation_energy_eV_per_atom": -2.349, "structure_is_from": "the Materials Project"}, {"formula": "NaNiF3", "space_group": "Pnma", "share_of_atoms": 0.5, "formation_energy_eV_per_atom": -2.61, "structure_is_from": "the Materials Project"}], "energy_above_that_mixture_meV_per_atom": 7}, "structure": {"cell": {"a": 5.244, "b": 5.446, "c": 9.496, "beta": 122.46}, "sites": [["Na", "4e", 0.2246, 0.0583, 0.7453], ["Cu", "2a", 0, 0, 0], ["Ni", "2d", 0.5, 0, 0.5], ["F", "4e", 0.1396, 0.2086, 0.4472], ["F", "4e", 0.2342, 0.6995, 0.4389], ["F", "4e", 0.3736, 0.0408, 0.2653]], "relaxed_in": "r²SCAN+U (U = 3 eV on Cu and 2.4 eV on Ni)", "before_relaxation": {"source": "a calculated one from the Alexandria database", "space_group": "P2_1/c", "cell": {"a": 5.293, "b": 5.496, "c": 9.735, "beta": 121.66}, "sites": [["Na", "4e", 0.2246, 0.0571, 0.7447], ["Cu", "2a", 0, 0, 0], ["Ni", "2d", 0.5, 0, 0.5], ["F", "4e", 0.1355, 0.2087, 0.4456], ["F", "4e", 0.2297, 0.6972, 0.436], ["F", "4e", 0.3799, 0.0423, 0.2715]]}}, "notes_on_the_results": {"notes": ["Through its 8 F, Na shares faces with 1 Cu and 1 Ni, edges with 4 Na, 2 Cu and 2 Ni, and corners with 6 Na, 1 Cu and 1 Ni. Through its 6 F, Cu shares faces with 2 Na, edges with 4 Na, and corners with 2 Na and 6 Ni. Through its 6 F, Ni shares faces with 2 Na, edges with 4 Na, and corners with 2 Na and 6 Cu.", "In rougher runs, whose k-points may differ, another magnetic order lies only 1.2 meV per Cu or Ni atom above the one that is given, and has a gap in r²SCAN+U that is about 0.4 eV narrower.", "Occupations of the d shells' natural orbitals, out of 1 for each spin, with U = 3 eV on Cu and 2.4 eV on Ni: Cu, majority 1.00 × 3, 0.99 × 2 and minority 1.00 × 3, 0.99, 0.21; Ni, majority 1.00 × 3, 0.99 × 2 and minority 1.00 × 3, 0.12, 0.09.", "The electrons with a U may settle in several states, and this is the lowest that a search found in this cell.", "The band gap is indirect, from Γ to the zone-boundary point k = (0.5, 0.5, 0). The least direct gap lies at the zone-boundary point k = (0.5, 0.5, −0.5). Here k is in the reciprocal axes of the conventional cell."]}, "run_times": {"relaxation_and_ground_state": ["The learned potential PET-OMat, first guess at the structure, which DFT may not use (20 atoms): 10 s on 4 vCPUs (AMD EPYC).", "r²SCAN+U single point, 18 runs: from 6 s (20 atoms, 24 k-points, light settings) to 56 s (40 atoms, 12 k-points, spin-polarised, light settings) on 4 vCPUs, summing to 5.7 min.", "r²SCAN+U single point, 12 runs (spin-polarised): from 9 s (40 atoms, 18 k-points, light settings) to 37 s (20 atoms, 168 k-points) on 16 vCPUs, summing to 4.0 min.", "r²SCAN+U search for the lowest filling of the orbitals, 2 runs (20 atoms, 12 k-points, spin-polarised, light settings): 11 to 40 s each on 4 vCPUs (AMD EPYC).", "r²SCAN+U relaxation, 3 runs (20 atoms, 36 k-points, spin-polarised): from 15 s (7 steps) to 18 s (6 steps) on 16 vCPUs, summing to 49 s.", "r²SCAN+U single point with band energies, 3 runs (20 atoms, 168 k-points, spin-polarised): from 18 s (bands at 15 k-points) to 35 s (bands at 153 k-points) on 16 vCPUs (AMD EPYC), summing to 74 s.", "Together these used 2.1 vCPU-hours."]}}